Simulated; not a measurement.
{"formula": "ZnO", "space_group": "P6_3mc", "property": "spontaneous polarisation and its reversal", "method": {"name": "r²SCAN, by the Berry phase along a path from a relaxed non-polar structure, at 0 K", "program": "The DFT code, with our own scripts for that structure, the path, the branch and the barrier", "known_error": "The error of these figures isn't known, since our tests against measurement counted no such run."}, "notes": ["Of four far references that were found, DFT was given only the two that a learned potential, PET-OMat, chose after relaxing each itself. No value here is the potential's.", "References were sought only in the crystal's primitive cell. An antipolar order that needs a larger cell wasn't tried, and could lie far lower, even below the crystal.", "The search can miss a real ferroelectric, as in our tests it did NaNO₂, which reverses by turning its groups.", "The remaining notes are on the crystal's structure and ground state.", "A crystal with this formula and space group has been made, but this one began from another, predicted structure, and needn't have the same arrangement of atoms.", "The gap of an oxide of Zn, Cd, In or tetravalent Sn in r²SCAN is often half the real one."], "caution": "Some of these results are doubtful; see the notes after them.", "structure": {"cell": {"a": 3.224, "c": 15.732}, "sites": [["Zn", "2a", 0, 0, 0], ["Zn", "2b", "1/3", "2/3", 0.1665], ["Zn", "2b", "1/3", "2/3", 0.8333], ["O", "2a", 0, 0, 0.1252], ["O", "2b", "1/3", "2/3", 0.292], ["O", "2b", "1/3", "2/3", 0.9588]], "relaxed_in": "r²SCAN", "starting_structure": "a calculated one from the Open Quantum Materials Database"}, "values": {"spontaneous_polarisation_μC_per_cm2": null, "switching_barrier_upper_bound_meV_per_atom": null, "polar_well_depth_upper_bound_meV_per_atom": null, "ideal_switching_field_upper_bound_MV_per_cm": null}, "ground_state": {"method": "r²SCAN", "program": "dft", "energy_above_hull_meV_per_atom": 6, "magnetic_order": "none"}, "notes_on_the_results": {"notes": ["Those differ slightly, which adds to the error of any difference between the runs, and can by itself fail a check.", "This run failed a check, so its figures are only in these notes, as calculated, and aren't given as values. The route that was found is so long and so high that it says little of the crystal's own polarisation.", "The polarisation came out as 88.0 μC/cm², along +c. The polarisation is the change from the reference, a non-polar structure halfway to the reversed crystal, on the one branch that the Berry phase follows over 11 points of a path from there to the crystal, which are interpolated and not relaxed. It is the charge that this route carries, and one that moves other atoms, or turns whole molecules, can give another size or the opposite sign.", "Relaxed with its symmetry held, the reference has space group P6_3/mmc, and came out 150 meV per atom above the crystal.", "With its own axes and origin, it has a = 3.325 Å and c = 14.643 Å, with Zn at 2c (1/3, 2/3, 0.25), Zn at 4f (1/3, 2/3, 0.5779), O at 2b (0, 0, 0.25) and O at 4f (1/3, 2/3, 0.0795).", "From the reference to the crystal, the crystal's sites move along the polarisation by Zn1 +0.56, Zn2 +0.73, Zn3 +0.65, O1 +0.06, O2 0.00 and O3 −0.06 Å, measured from the mean of the O atoms. The largest shift in any direction is 1.01 Å, of Zn.", "Barrier to reversal: 150 meV per atom, since the reference is the top of the path. Another route could be easier.", "Ideal switching field: 51.3 MV/cm, from the path's steepest slope of the energy against the polarisation, with the whole crystal turning over at once. Real crystals switch at far lower fields, by moving the walls between domains, if they don't break down first.", "The path has a gap at every point that was calculated, and the reference's is 0.92 eV.", "Another reference, in space group P6_3/mmc, lies 52.9 meV per atom above the crystal, so the polar well is at most that deep. Its unrelaxed path's barrier is 230 meV per atom. It gives the same polarisation.", "The search found only far references, which take a large shear, or a shift of over 1.2 Å for some atom or 0.56 Å as a root mean square. A real crystal may well not switch by so long a route.", "The remaining notes are on the crystal's structure and ground state.", "The crystal lies 6 meV per atom above another structure of this formula, a measured one (COD 2300450) in space group P6_3mc too but with its atoms arranged differently."]}, "run_times": {"this_property": ["The learned potential PET-OMat, screening of polarisation-switching paths (12 atoms, 4 paths): 21 s on 4 vCPUs (AMD EPYC).", "r²SCAN relaxation, 3 runs (12 atoms): from 15 s (80 k-points, 3 steps) to 25 s (64 k-points, 9 steps) on 4 vCPUs (Intel Xeon), summing to 61 s.", "r²SCAN relaxation, 3 runs (12 atoms): from 6 s (120 k-points, 4 steps) to 10 s (363 k-points, 2 steps) on 16 vCPUs (AMD EPYC), summing to 24 s.", "r²SCAN single point (4 atoms, 968 k-points): 8 s on 4 vCPUs (Intel Xeon).", "r²SCAN single point with band energies, 5 runs: from 4 s (4 atoms, 192 k-points, bands at 10 k-points) to 11 s (12 atoms, 200 k-points, bands at 4 k-points) on 4 vCPUs, summing to 35 s.", "r²SCAN single point with band energies (12 atoms, 200 k-points, bands at 187 k-points): 9 s on 16 vCPUs (AMD EPYC).", "r²SCAN single point with Berry-phase polarisation (12 atoms, 507 k-points): 32 s on 16 vCPUs (AMD EPYC).", "r²SCAN single point with Berry-phase polarisation, 18 runs (12 atoms): from 9 s (507 k-points) to 15 s (500 k-points) on 16 vCPUs (AMD EPYC), summing to 3.8 min.", "r²SCAN single point with Berry-phase polarisation, 3 runs (12 atoms): from 11 s (507 k-points) to 20 s (500 k-points) on 4 vCPUs, summing to 46 s.", "Together these used 90 vCPU-minutes."]}}